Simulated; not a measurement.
{"formula": "RbCuCl4", "space_group": "P2_1/c", "property": "orbital make-up of the electronic states", "method": {"name": "r²SCAN+rVV10, with Löwdin's projections of the states", "program": "our DFT code", "known_error": "In our tests on 61 crystals, our DFT code and VASP agreed within 0.05 eV on a centre and 1 point on a share nine times in ten, but another choice of orbitals often changes a share by 10 to 60% of itself, and typically moves a centre by 0.1 eV, or by 0.3 for an early metal's d and 0.7 for a metal's p."}, "notes": ["Our DFT code projects the states on free atoms' orbitals, made orthogonal by Löwdin's method, and our own script averages over energy, so counts and shares are approximate.", "A shell's centre is the mean energy of the middle 80% of its filled states, over all its element's atoms, and its marks are the means around their 10% and 90% points. Its count includes its share of the bonds, so a formally empty shell has one too.", "Energies are from the valence-band top, and states are counted down to −12 eV, or −17 for Rb 4p and Cl 3p. A shell may have gaps between its marks, so its centre is a mean and needn't be a level. Weight in a distant band can pull a mark far out, and the centre too.", "The shares of the highest filled and the lowest empty state are means over any states that are degenerate with them. Those within 0.3 eV can differ, since a flatter band nearby can outweigh that state.", "The rest of the states lies in shells that aren't named, such as most elements' outer s, or in no orbital, as between the atoms. Most metals' empty p shells aren't projected on, so their neighbours' counts and shares take in part of that weight.", "These states are calculated without spin–orbit coupling, which would split Rb 4p."], "caution": "The crystal's structure or ground state is in some doubt; see the notes after the results.", "structure": {"cell": {"a": 6.847, "b": 5.776, "c": 9.39, "beta": 120.58}, "sites": [["Rb", "2a", 0, 0, 0], ["Cu", "2d", 0.5, 0, 0.5], ["Cl", "4e", 0.1372, 0.0131, 0.3916], ["Cl", "4e", 0.4592, 0.7171, 0.334]], "relaxed_in": "r²SCAN+rVV10", "starting_structure": "a calculated one from the Alexandria database"}, "values": {"filled_shells": {"Rb 4p": {"electrons_per_atom": 6.0, "centre_eV": -8.42, "lower_mark_eV": -8.5, "upper_mark_eV": -8.4}, "Cu 3d": {"electrons_per_atom": 9.2, "centre_eV": -2.85, "lower_mark_eV": -4.3, "upper_mark_eV": -1.2}, "Cl 3p": {"electrons_per_atom": 5.5, "centre_eV": -1.66, "lower_mark_eV": -3.9, "upper_mark_eV": -0.3}}, "shares_within_0.3_eV_of_the_valence_band_top_percent": {"Cl 3p": 98, "Cu 3d": 1, "the rest": 1}, "shares_within_0.3_eV_of_the_conduction_band_bottom_percent": {"Cl 3p": 69, "Cu 3d": 29, "the rest": 2}, "shares_of_the_highest_filled_state_percent": {"Cl 3p": 99, "Cu 3d": 1, "the rest": 1}, "shares_of_the_lowest_empty_state_percent": {"Cl 3p": 68, "Cu 3d": 30, "the rest": 3}}, "ground_state": {"method": "r²SCAN+rVV10", "program": "our DFT code", "energy_above_hull_meV_per_atom": 35, "magnetic_order": "none"}, "notes_on_the_results": {"notes": ["The highest energy at which Rb 4p holds most of the states is −8.30 eV, and the next band begins 3.70 eV above that.", "The remaining notes are on the crystal's structure and ground state.", "At its size, the gap in r²SCAN+rVV10 is typically 20 to 40% too narrow, by our tests, and can be under half the real one."]}, "run_times": {"this_property": ["Our DFT code, r²SCAN+rVV10 single point with density of states (12 atoms, 100 k-points, 630-point k-mesh for the density of states): 32 s on 16 vCPUs (Intel Xeon)."]}}